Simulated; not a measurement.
{"material": "amorphous Ti₆₆W₂₂Nb₁₂ oxide", "nominal_atomic_percent": {"Nb": 3.66, "O": 69.51, "Ti": 20.12, "W": 6.71}, "how_its_cells_were_made": "The learned potential PET-MAD-S 1.6 cooled 6 melts of about 100 atoms (starting temperature 2700 to 3100 K) at 59 to 68 K/ps, with its pressure corrected to DFT's, to 45% of their starting temperature, and then to 300 K in a few ps. VASP, in r²SCAN+rVV10 without spin, then relaxed each glass's atoms and volume at 0 K. Springs kept the hot anions from pairing. So fast a quench leaves more disorder than a real glass has, and the composition may really crystallise or unmix.", "cell": "Number 3 of 6. One cell's values scatter about the glass's.", "atoms_in_the_cell": {"Nb": 4, "O": 71, "Ti": 20, "W": 7}, "structure": {"method": "A learned potential's quench, last relaxed in r²SCAN+rVV10 by our DFT code.", "cubic_cell_side_angstrom": 11.018, "positions_angstrom": {"Nb": [[0.33, 1.73, 6.87], [2.92, 7.56, 2.42], [10.96, 7.05, 9.75], [8.98, 0.76, 2.04]], "O": [[4.81, 7.44, 10.35], [3.67, 3.93, 7.34], [7.04, 8.02, 1.02], [10.27, 8.74, 8.81], [6.01, 5.24, 0.62], [7.54, 6.59, 9.57], [2.72, 6.32, 0.71], [7.24, 8.39, 7.8], [8.36, 8.29, 3.47], [7.88, 3.33, 5.96], [8.57, 3.62, 9.24], [0.33, 0.03, 7.7], [0.36, 10.98, 2.22], [4.31, 6.12, 2.56], [1.64, 7.95, 9.56], [9.97, 6.16, 8.48], [2.35, 8.89, 1.24], [6.51, 1.38, 4.77], [6.59, 9.26, 5.03], [2.45, 2.78, 9.42], [9.99, 2.01, 3.02], [9.8, 1.72, 5.94], [8.98, 9.88, 1.36], [4.0, 2.58, 4.84], [4.62, 8.57, 2.93], [4.69, 0.92, 2.55], [7.22, 3.82, 3.41], [4.48, 7.4, 5.56], [4.73, 3.41, 2.28], [0.45, 10.29, 10.4], [1.71, 5.98, 2.9], [0.13, 3.64, 10.82], [3.22, 10.2, 5.86], [0.12, 6.14, 0.44], [1.39, 5.54, 9.32], [2.81, 5.02, 5.29], [7.33, 1.63, 7.64], [5.42, 10.4, 7.51], [8.92, 7.54, 6.01], [3.89, 4.85, 10.12], [5.9, 3.88, 8.73], [3.75, 6.56, 8.03], [8.76, 10.94, 3.86], [7.25, 1.35, 2.11], [5.57, 4.89, 5.74], [1.31, 8.67, 6.89], [9.54, 0.93, 0.11], [1.12, 2.67, 5.0], [10.48, 7.28, 2.78], [2.11, 8.37, 3.93], [2.15, 1.83, 2.82], [10.52, 8.95, 4.83], [8.5, 5.97, 1.61], [4.53, 1.59, 8.29], [6.62, 6.53, 4.09], [10.76, 4.33, 2.42], [2.47, 3.83, 1.22], [0.43, 6.34, 5.35], [2.7, 0.69, 0.48], [7.67, 5.42, 7.08], [1.05, 3.59, 7.19], [8.73, 3.28, 0.96], [9.02, 5.42, 4.31], [9.75, 8.05, 0.02], [8.1, 10.32, 9.53], [2.83, 10.27, 8.61], [4.67, 2.43, 10.91], [0.86, 0.17, 5.04], [2.5, 1.5, 6.86], [10.71, 2.28, 8.7], [8.32, 10.54, 6.48]], "Ti": [[1.0, 3.71, 9.06], [7.24, 10.13, 7.93], [7.91, 1.42, 5.93], [9.64, 2.72, 10.43], [1.5, 10.48, 0.87], [5.9, 2.09, 3.2], [7.46, 3.55, 7.87], [4.23, 4.89, 1.25], [7.25, 4.82, 5.0], [8.92, 7.84, 1.79], [3.07, 6.52, 9.66], [8.39, 6.9, 7.71], [0.92, 9.53, 8.45], [3.5, 1.93, 1.62], [8.65, 9.51, 4.87], [9.56, 9.95, 10.53], [8.77, 4.39, 2.37], [4.1, 5.65, 6.46], [1.36, 9.4, 5.25], [0.64, 1.31, 3.59]], "W": [[6.39, 6.83, 10.89], [5.62, 7.96, 4.33], [2.73, 3.25, 5.79], [10.08, 6.96, 4.57], [1.09, 5.03, 1.5], [3.72, 0.04, 7.34], [4.32, 3.09, 9.31]]}}, "density": {"method": "The volume that VASP's r²SCAN+rVV10 gave after the learned potential's quench.", "known_error": "It was 4% from the measured density (root mean square) in 45 oxide glasses and dense films.", "g_per_cm3": 4.66}, "thermal_conductivity": {"method": "Calculated by the harmonic theory of Allen and Feldman, in r²SCAN+rVV10 without spin, by our plane-wave PAW DFT code. That relaxed the cell's atoms again at its volume, to 0.003 eV/Å, and found its force constants by perturbation theory, at 500 eV and Γ. They were interpolated to 4×4×4 wavevectors, with the long-ranged forces of the Born charges. A mode's diffusivity sums its couplings to the others by the heat flux, and we gave that sum's delta function a Gaussian's standard deviation of 1.1 meV, which is four spacings of the lower half of the modes. The modes have Bose–Einstein statistics, and the structure is frozen at every temperature. Anharmonicity, the long free paths of sound waves, any electrons' heat and a film's interfaces are left out.", "known_error": "It usually reads low, and it failed its check on films. For about 55 bulk oxide glasses at room temperature, it gave a median 0.8 of the measured value, and 0.65 to 1.1 for eight in ten. About a quarter of those were measured as diffusivities, which we multiplied by our own heat capacities. For 19 oxide and nitride films the median was 0.8 too, but that range was 0.5 to 1.6, and it predicted the changes between one laboratory's films no better than assuming none. In–Zn and In–Ga–Zn oxides read 0.45 to 0.75, and no oxide of Hf or Zr could be checked. Other temperatures are nearly unchecked, and the cold values can be much lower still, as Si₃N₄'s was at 100 K.", "cautions": ["Some of these results are doubtful; see the notes after them."], "at_300_k_w_per_m_k": 0.839, "along_x_y_and_z_at_300_k_w_per_m_k": [0.833, 0.827, 0.857], "by_temperature_w_per_m_k": {"100 K": 0.4, "150 K": 0.563, "200 K": 0.683, "250 K": 0.772, "300 K": 0.839, "400 K": 0.928, "500 K": 0.981, "600 K": 1.01}, "notes_on_the_results": {"cautions": ["In this cell, some interpolated modes away from Γ are imaginary, and are left out."]}}, "dielectric_response": {"method": "Perturbation theory in r²SCAN+rVV10 by our DFT code, on a shifted 2×2×2 mesh, with the ions' part from the harmonic modes at Γ. One soft mode can dominate that part in a cell.", "known_error": "These weren't themselves checked against measurements. In 356 oxide cells both constants were a median 2% above those of a method in VASP, whose static constant erred by about 25% against measured oxides. That one was 1.6 to 1.8 times too high for five of nine films with much La or Zr, and only 0.4 to 0.6 of the four highest measured constants, those of Nb₂O₅, SrTa₂O₆, LaLuO₃ and a bismuth borate.", "electronic_dielectric_constant": 4.79, "static_dielectric_constant": 26.0, "mean_born_charges_e": {"Nb": 6.34, "O": -2.46, "Ti": 5.46, "W": 5.7}}, "run_times": ["r²SCAN+rVV10 relaxation, perturbation theory with a field and Allen–Feldman sums in our DFT code (102 atoms): 527 s on 16 vCPUs (AMD EPYC)."]}